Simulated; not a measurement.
{"formula": "Na2CoPd2O6", "space_group": "C2/m", "property": "effective masses", "method": {"name": "r²SCAN+U without spin–orbit coupling or phonons, as the bare bands' conductivity masses, averaged over each edge's carriers at 300 K", "program": "The DFT code and BoltzTraP2 26.3.1"}, "notes": ["A carrier's mass is the harmonic mean over directions.", "The distance to the next band is the least at one k-point, among the states within 0.1 eV of the edge.", "The moments are held in their order, which a real crystal may have lost at 300 K. Another order, even of nearly the same energy, can halve or double a heavy mass.", "These masses can depend strongly on the U, and with the same U two codes differed by a quarter in one of our tests. Real carriers in such a crystal may hop as small polarons, which are left out.", "The remaining notes are on the crystal's structure and ground state.", "In our tests on oxides, the gap in r²SCAN with a U missed measured ones by 0.5 eV on average, and was about as often too wide as too narrow.", "r²SCAN+U can choose the wrong magnetic order, or give one to a crystal that really has none."], "caution": "Some of these results are doubtful; see the notes after them.", "values": {"electron_mass_mₑ": 2.0, "electron_masses_by_direction_mₑ": {"along b": 1.5, "at 13° from a": 1.7, "at 13° from the normal to the ab plane": 3.6}, "electron_density_of_states_mass_mₑ": 3.1, "effective_density_of_conduction_states_at_300_K_per_cm3": 1.4e+20, "distance_to_the_next_conduction_band_of_its_spin_eV": 0.1, "hole_mass_mₑ": 13, "hole_masses_by_direction_mₑ": {"at 5° from a": 5.8, "along b": 33, "at 5° from the normal to the ab plane": 42}, "hole_density_of_states_mass_mₑ": 14, "effective_density_of_valence_states_at_300_K_per_cm3": 1.3e+21, "distance_to_the_next_valence_band_of_its_spin_eV": 0.14}, "structure": {"cell": {"a": 5.233, "b": 9.195, "c": 5.642, "beta": 107.84}, "sites": [["Na", "4g", 0, 0.1637, 0], ["Co", "2c", 0, 0, 0.5], ["Pd", "4h", 0, 0.3347, 0.5], ["O", "4i", 0.2737, 0, 0.3059], ["O", "8j", 0.2343, 0.1754, 0.6953]], "relaxed_in": "r²SCAN+U (U = 2.3 eV on Co)", "starting_structure": "a calculated one from the Alexandria database"}, "ground_state": {"method": "r²SCAN+U", "program": "dft", "energy_above_hull_meV_per_atom": 0, "magnetic_order": "antiferromagnetic"}, "notes_on_the_results": {"notes": ["The gap of these bands, 1.20 eV, is well under HSE06's, 2.16, but HSE06 can overstate the gaps of such compounds, so either may be the nearer.", "The magnetic cell is twice as large as the crystal's primitive cell. That folds the bands, so the next band can be the same one, brought from another wavevector."], "on_the_method": {"known_error": "We have no test on magnets or on bands as narrow as its holes', whose masses depend strongly on the functional and the U, and whose real carriers often hop as small polarons."}}, "run_times": {"this_property": ["r²SCAN+U single point with band energies, 6 runs (22 atoms, 144 k-points, spin-polarised): from 23 s (bands at 2 k-points) to 95 s (bands at 320 k-points) on 16 vCPUs, summing to 6.1 min.", "BoltzTraP2, band interpolation and Boltzmann transport (22 atoms, 14 bands, 590 irreducible k-points): 13 s on 4 vCPUs (AMD EPYC).", "Together these used 98 vCPU-minutes."]}}